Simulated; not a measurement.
{"formula": "Mn4Ir7Ge6", "space_group": "Im-3m", "property": "magnetocrystalline anisotropy and orbital moments", "method": {"name": "r²SCAN with spin–orbit coupling, by second variation with a local stand-in for r²SCAN's exchange–correlation kernel in the spins' response", "program": "dft", "known_error": "We haven't tested its orbital moments against measurements."}, "notes": ["Orbital moments are means over a site's atoms, within atomic spheres, in second variation, and positive where parallel to the atom's spin.", "The finest k-mesh has 216 points, with 146 empty bands and a smearing of 0.1 eV.", "An element's sites are numbered as they come in the structure.", "The remaining notes are on the crystal's structure and ground state.", "r²SCAN can give a metal moments that are too large, or that the real one lacks, and can choose the wrong order."], "caution": "The crystal's structure or ground state is in some doubt; see the notes after the results.", "structure": {"cell": {"a": 8.036}, "sites": [["Mn", "8c", 0.25, 0.25, 0.25], ["Ir", "2a", 0, 0, 0], ["Ir", "12d", 0.25, 0, 0.5], ["Ge", "12e", 0.3068, 0, 0]], "relaxed_in": "r²SCAN", "starting_structure": "a calculated one from the Materials Project"}, "values": {"anisotropy_constant_MJ_per_m3": null, "spin_magnetisation_T": 0.83, "orbital_moments_μB": {"spins along a": {"Mn": 0.024, "Ir2": 0.022, "Ge": 0.002}}}, "ground_state": {"method": "r²SCAN", "program": "dft", "energy_above_hull_meV_per_atom": 43, "magnetic_order": "ferromagnetic", "kind_of_order_is_decided_in_this_method": false}, "notes_on_the_results": {"notes": ["Spin–orbit coupling is added to the collinear state by second variation. In r²SCAN the spin moments within atomic spheres are Mn 4.19, Ir1 0.09, Ir2 0.31, Ge −0.04 μB.", "The crystal and its order are cubic, so to second order in the coupling no direction is favoured. The fourth-order constant that is left isn't calculated. In a metal it is usually some hundredths of a MJ/m³, but can be much more where an atom has a large orbital moment.", "The remaining notes are on the crystal's structure and ground state.", "The magnetic order is undecided, since the lowest states are too close to rank with confidence."]}, "run_times": {"this_property": ["r²SCAN single point with force-theorem magnetic anisotropy (17 atoms, 6×6×6 k-mesh, spin-polarised): 36 s on 16 vCPUs (AMD EPYC)."]}}